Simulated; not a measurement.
{"formula": "CoPt", "space_group": "P4/mmm", "property": "dilute substitutional solute", "of": {"solute": "Pd"}, "method": {"name": "r²SCAN supercell, relaxed in a fixed cell and corrected for its strain", "program": "dft", "known_error": "In pure non-magnetic metals, plain r²SCAN missed 22 measured heats of solution by 0.13 eV on average and up to 0.5, 32 changes of volume by 0.6 Å³ and up to 3.8, with transition metals' the worst, and 18 bindings with a vacancy by 0.07 eV and up to 0.2, and all three heats at saturation were 0.3 to 0.7 eV too high; no compound was checked; no magnet was checked in this functional."}, "notes": ["Those differ slightly, which adds to the error of any difference between the runs, and can by itself fail a check.", "One atom of Pd took the place of one of Co or Pt in a ferromagnetic supercell of 64 atoms that repeats every 10.6 Å, and the atoms were relaxed in the fixed cell. Each of two unlike sites was calculated.", "No site between the atoms was calculated. Each relaxation kept its starting symmetry, so a lower form with less would have been missed. Zero-point motion and the entropy of vibrations are left out.", "The values leave out spin–orbit coupling.", "The remaining notes are on the crystal's structure and ground state.", "r²SCAN puts the magnetic metals Cr, Fe and Co too low in energy beside many of their compounds, so one that has been made can seem unstable, most of all where that element is among its competing phases.", "r²SCAN can give a metal moments that are too large, or that the real one lacks, and can choose the wrong order."], "values": {"replaces": "Co", "heat_of_solution_from_its_element_eV": 0.08, "chemical_potential_of_the_replaced_atom_for_that_heat_from_its_element_eV": -0.1, "heat_of_solution_at_saturation_eV": 0.16, "change_of_volume_Å3_per_solute_atom": 5.4, "solute_moment_μB": 0.3}, "structure": {"cell": {"a": 2.675, "c": 3.732}, "sites": [["Co", "1a", 0, 0, 0], ["Pt", "1d", 0.5, 0.5, 0.5]], "relaxed_in": "r²SCAN", "starting_structure": "a measured one from the Crystallography Open Database"}, "ground_state": {"method": "r²SCAN", "program": "dft", "energy_above_hull_meV_per_atom": 2, "magnetic_order": "ferromagnetic"}, "notes_on_the_results": {"notes": ["Its heat of solution on Co is 0.08 eV, counted from fcc Pd (space group Fm-3m, ferromagnetic in r²SCAN, unlike the real metal; the moments lower it by about 10 meV per atom). That is for the growth of the host that favours the solute most, with a chemical potential, counted from the element at 0 K, of −0.10 eV for Co, in equilibrium with solid CoPt₂ from Alexandria. It would be 0.18 eV on Pt, in the growth that favours each. At saturation the heat on Co is 0.16 eV, with chemical potentials, counted from the elements at 0 K, of −0.07 eV for Pd and −0.10 eV for Co, in equilibrium with solid CoPdPt₂ (structure by analogy). That heat depends on how stable solid CoPdPt₂ really is, for which only a predicted structure was used. The higher that is, the less dissolves.", "Relaxing moves the nearest atoms: 8 Pt by 0.05 Å outwards on average; 4 Co by 0.04 Å outwards on average. By the cell's stress and the host's bulk modulus, each atom of Pd would swell the crystal by 5.4 Å³, or 41% of a mean atom's volume. For the fixed cell's strain, 0.02 eV has been taken off its energy there. The Pd has a moment of 0.31 μB, along the host's. It changes the crystal's net moment by −1.70 μB."]}, "run_times": {"this_property": ["Choice of a supercell: 5 s on 16 vCPUs (Intel Xeon).", "r²SCAN single point, 3 runs (2 atoms, 6,144 k-points, spin-polarised): 11 to 41 s each on 4 vCPUs, summing to 93 s.", "r²SCAN single point, 5 runs (64 atoms, spin-polarised): from 72 s (16 k-points) to 7.6 min (192 k-points) on 16 vCPUs (AMD EPYC), summing to 17 min.", "r²SCAN relaxation in a fixed cell, 4 runs (64 atoms, 16 k-points, spin-polarised): from 40 s (4 steps) to 2.5 min (5 steps) on 16 vCPUs (AMD EPYC), summing to 5.7 min.", "r²SCAN single point (64 atoms, 16 k-points, spin-polarised): 4.1 min on 16 vCPUs (AMD EPYC).", "Together these used 7.2 vCPU-hours.", "Its runs, timed or not, include those on the perfect crystal, but not any shared ones behind its elements' energies and its competing phases."]}}